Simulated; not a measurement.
{"formula": "Am(OH)2Cl", "space_group": "P2_1/m", "property": "magnetic ordering temperature, exchange couplings and magnons", "method": {"name": "r²SCAN fit to collinear orders' energies, with a classical Monte Carlo", "program": "The DFT code and UppASD 6.0.2", "known_error": "Our tests had too few crystals with such spins to give its error."}, "notes": ["The couplings are from the energies of collinear orders, with the relaxed crystal held. 17 runs were made, in cells of up to 24 atoms. The k-meshes have 60 to 120 points.", "The Curie–Weiss temperature is much rougher than an ordering temperature, and can have the wrong sign where couplings compete.", "With the same couplings, quantum spins S would have mean-field and Curie–Weiss temperatures (S + 1)/S times as large as these classical ones.", "The remaining notes are on the crystal's structure and ground state.", "Nearly all the compounds of Am from which the hull is built are copies of like elements' compounds, so a missing competing phase is likelier than usual.", "A partly filled 5f shell has several states in r²SCAN, and a calculation can end in one that is up to 0.1 eV per atom above the lowest, with another gap and another ranking of the magnetic orders. In our tests against measurement, r²SCAN bound trivalent americium too weakly, by about 0.8 eV for each Am atom, and tetravalent by 0.4. So it can make americium divalent where it really isn't.", "The ground state's moments on americium are the spins alone, without the orbital moments that spin–orbit coupling brings. In trivalent americium, the usual kind, the orbital moment cancels the spin, so americium may really have no moment.", "r²SCAN puts the filled 5f levels of americium too high and the empty ones too low, so the real gap may be much wider than r²SCAN's, as it was by 1.5 to 2 eV in our tests of three dioxides.", "With spin–orbit coupling a gap in r²SCAN is usually too narrow, so it needn't be nearer the real one than the gap without.", "r²SCAN can choose the wrong magnetic order, or give one to a crystal that really has none."], "caution": "Some of these results are doubtful; see the notes after them.", "values": {"neel_temperature_K": null}, "structure": {"cell": {"a": 6.155, "b": 3.88, "c": 6.866, "beta": 113.68}, "sites": [["Am", "2e", 0.1845, 0.25, 0.3651], ["O", "2e", 0.082, 0.25, 0.6692], ["O", "2e", 0.6055, 0.25, 0.4263], ["H", "2e", 0.2099, 0.25, 0.8091], ["H", "2e", 0.6121, 0.25, 0.2881], ["Cl", "2e", 0.7417, 0.25, 0.9384]], "relaxed_in": "r²SCAN", "starting_structure": "a guess, made by putting other elements into another crystal's structure, with its cell estimated from like compounds, by learned potentials and a fit to DFT's volumes"}, "ground_state": {"method": "r²SCAN", "program": "dft", "energy_above_hull_meV_per_atom": 0, "magnetic_order": "antiferromagnetic"}, "notes_on_the_results": {"notes": ["Because of the f moments of Am, none of the figures below is given as a value.", "They are fitted to E = −Σ J e·e over pairs of unit vectors, so a positive J favours parallel spins. There are 7 couplings, out to 7.1 Å, which take in those of longer bonds. The fit has no separate term for 2 bonds within that reach, the shortest at 6.77 Å, so their couplings are either missing or taken in by others. The model lacks a coupling between spins two steps apart along a row of neighbours, at 7.8 Å, which no order in a merely doubled cell can show. The fit misses the energies by 0.03 meV per spin, where those energies span 7.7 meV per spin. The spins are Am 6.0 μB, by the orders' net moments. Spin–orbit coupling is left out, and the functional describes the f moments of Am badly, so what follows may be far from the truth.", "The chief couplings in meV, each with the first atom's number of such neighbours and how their spins lie: Am–Am +2.36 (2 at 3.88 Å, parallel), +1.93 (2 at 3.97 Å, parallel), −0.85 (2 at 4.06 Å, opposed), +0.23 (2 at 4.99 Å, parallel), +0.10 (2 at 6.16 Å, opposed), +0.04 (2 at 6.87 Å, parallel), +0.06 (2 at 7.15 Å, opposed).", "All of one atom's couplings add up to: Am +10.5 meV. In such a sum each counts as positive where it favours this order. In the model, parallel spins lie 1.4 meV per spin above this order, with the structure held.", "In the model this order is stable against every small turn, so no spiral, canting or other order lies lower. But the coupling that the model lacks, two steps along a row, can turn such an order into a spiral, and usually lowers the ordering temperature. So a spiral isn't ruled out for the crystal.", "In a classical Monte Carlo (UppASD) it orders at 24 K, against 41 K in mean field. The Curie–Weiss temperature is +30 K for these classical spins.", "Magnons, by UppASD's linear spin-wave theory without anisotropy: their band is 5.2 meV wide, and long waves travel at 0.58 km/s in the fastest direction and 0.22 in the slowest."]}, "run_times": {"this_property": ["r²SCAN single point, 15 runs (24 atoms, spin-polarised): from 18 s to 1.8 min (both of those: 60 k-points) on 16 vCPUs, summing to 8.7 min.", "r²SCAN single point, 2 runs (12 atoms, 120 k-points, spin-polarised): 45 to 55 s each on 4 vCPUs (Intel Xeon).", "UppASD, classical Heisenberg Monte Carlo temperature scan with the model's ground state and spin waves (4 spins and 28 couplings per cell, supercells of some thousands of spins): 28 s on 16 vCPUs (AMD EPYC).", "Together these used 2.6 vCPU-hours."]}}